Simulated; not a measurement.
{"formula": "LiThNSe", "space_group": "R-3m", "property": "effective masses", "method": {"name": "r²SCAN without spin–orbit coupling or phonons, as the bare bands' conductivity masses, averaged over each edge's carriers at 300 K", "program": "The DFT code and BoltzTraP2 26.3.1", "known_error": "We have no test on the bands of thorium, whose masses depend strongly on the functional."}, "notes": ["A carrier's mass is the harmonic mean over directions.", "The distance to the next band is the least at one k-point, among the states within 0.1 eV of the edge.", "Values are capped at 50 mₑ. A heavier mass is only rough, and the interpolation's noise can make it far too light.", "In reality an actinide's 5f bands are much changed by spin–orbit coupling and by correlation, which are left out, so the figures for any edge that is made of them are only a rough guide.", "Coordinates of k are in the reciprocal axes of the conventional cell.", "The remaining notes are on the crystal's structure and ground state.", "The gap in r²SCAN is typically 20 to 30% too narrow, by our tests."], "structure": {"cell": {"a": 4.076, "c": 31.925}, "sites": [["Li", "6c", 0, 0, 0.1944], ["Th", "6c", 0, 0, 0.3788], ["N", "6c", 0, 0, 0.305], ["Se", "6c", 0, 0, 0.1123]], "relaxed_in": "r²SCAN", "starting_structure": "a calculated one from the Alexandria database"}, "values": {"electron_mass_mₑ": 0.64, "electron_masses_by_direction_mₑ": {"in the ab plane": 0.72, "along c": 0.52}, "electron_density_of_states_mass_mₑ": 0.62, "effective_density_of_conduction_states_at_300_K_per_cm3": 1.2e+19, "conduction_bottom_at": "Γ", "distance_to_the_next_conduction_band_eV": 1.13, "hole_mass_mₑ": 1.1, "hole_masses_by_direction_mₑ": {"in the ab plane": 0.71, "along c": "over 50"}, "hole_density_of_states_mass_mₑ": 3.2, "effective_density_of_valence_states_at_300_K_per_cm3": 1.4e+20, "valence_top_at": "near k = (0.33, 0.33, 0.01)", "distance_to_the_next_valence_band_eV": 0.89}, "ground_state": {"method": "r²SCAN", "program": "dft", "energy_above_hull_meV_per_atom": 4, "magnetic_order": "none"}, "notes_on_the_results": {"notes": ["Holes, whose edge lies at a point near k = (0.33, 0.33, 0.01): 0.71 mₑ in the ab plane and 2100 along c, with a harmonic mean of 1.06. Their density-of-states mass, with all bands and valleys, is 3.16 mₑ. At the edge's own wavevector, the next band lies 1.08 eV lower. Among the states within 0.1 eV of the edge, that vertical distance falls to about 0.89 eV."]}, "run_times": {"this_property": ["r²SCAN single point with band energies, 3 runs (8 atoms, 100 k-points): from 10 s (bands at 1 k-point) to 19 s (bands at 49 k-points) on 4 vCPUs (Intel Xeon), summing to 47 s.", "r²SCAN single point with band energies, 3 runs (8 atoms, 100 k-points): from 10 s to 13 s (both of those: bands at 320 k-points) on 16 vCPUs (Intel Xeon), summing to 34 s.", "BoltzTraP2, band interpolation and Boltzmann transport (8 atoms, 2 bands, 358 irreducible k-points): 4 s on 4 vCPUs (AMD EPYC).", "Together these used 12 vCPU-minutes."]}}